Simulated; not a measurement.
{"formula": "CrPSe3", "space_group": "P-1", "property": "electric field gradients and quadrupole couplings", "method": {"name": "r²SCAN+rVV10", "program": "dft", "known_error": "In our tests on 74 crystals, none a known magnet or with a U, 83 quadrupole couplings lay typically 10% from the measured ones, but small ones can be far off, and in four salts with nearly degenerate d orbitals Fe's Mössbauer splittings were mostly 1.6 to 3 times too large."}, "notes": ["The gradients are for atoms at rest. Vzz is the tensor's principal value of largest size. A coupling is the size of eQVzz/h, for the isotope's tabulated quadrupole moment Q (Stone, IAEA, INDC(NDS)-0833, 2021). A site's number counts its element's sites in the structure's order.", "The gradients are those of the magnetic state, whose order, uneven filling of the orbitals or slight distortion can give a site a gradient or an asymmetry that the structure's symmetry forbids. Where it makes a site's atoms differ, the largest is given. An NQR line leaves out the hyperfine field of that order, which would split it.", "The remaining notes are on the crystal's structure and ground state.", "Without a U, the gap in r²SCAN+rVV10 of a compound with moments on an open d shell can be several times too narrow.", "r²SCAN+rVV10 can choose the wrong magnetic order, or give one to a crystal that really has none."], "caution": "The crystal's structure or ground state is in some doubt; see the notes after the results.", "structure": {"cell": {"a": 6.213, "b": 7.341, "c": 9.872, "alpha": 80, "beta": 89.11, "gamma": 88.53}, "sites": [["Cr", "2i", 0.2427, 0.0675, 0.4084], ["Cr", "2i", 0.243, 0.4003, 0.0775], ["P", "2i", 0.2425, 0.9354, 0.8383], ["P", "2i", 0.2552, 0.6967, 0.7238], ["Se", "2i", 0.0724, 0.7132, 0.0333], ["Se", "2i", 0.0761, 0.1208, 0.6287], ["Se", "2i", 0.079, 0.3848, 0.3171], ["Se", "2i", 0.3791, 0.0629, 0.1615], ["Se", "2i", 0.4313, 0.4452, 0.8367], ["Se", "2i", 0.4319, 0.7617, 0.5208]], "relaxed_in": "r²SCAN+rVV10", "starting_structure": "a calculated one from the Open Quantum Materials Database"}, "values": {"sites": {"Cr1": {"Vzz_1e21_V_per_m2": -1.79, "asymmetry": 0.49, "Vzz_axis": "towards a neighbouring Se", "isotope": "53Cr", "quadrupole_coupling_size_MHz": 6.49, "highest_NQR_line_MHz": 3.37}, "Cr2": {"Vzz_1e21_V_per_m2": 1.81, "asymmetry": 0.49, "Vzz_axis": "towards a neighbouring Se", "isotope": "53Cr", "quadrupole_coupling_size_MHz": 6.55, "highest_NQR_line_MHz": 3.41}, "P1": {"Vzz_1e21_V_per_m2": -4.73, "asymmetry": 0.06}, "P2": {"Vzz_1e21_V_per_m2": -2.86, "asymmetry": 0.07}, "Se1": {"Vzz_1e21_V_per_m2": 17.3, "asymmetry": 0.57}, "Se2": {"Vzz_1e21_V_per_m2": 19.6, "asymmetry": 0.54}, "Se3": {"Vzz_1e21_V_per_m2": 38.9, "asymmetry": 0.27}, "Se4": {"Vzz_1e21_V_per_m2": 31.0, "asymmetry": 0.29}, "Se5": {"Vzz_1e21_V_per_m2": 42.2, "asymmetry": 0.2}, "Se6": {"Vzz_1e21_V_per_m2": 41.9, "asymmetry": 0.22}}}, "ground_state": {"method": "r²SCAN+rVV10", "program": "dft", "energy_above_hull_meV_per_atom": 24, "magnetic_order": "ferromagnetic"}, "notes_on_the_results": {"notes": ["By Löwdin's projections, Cr1's d orbitals hold 4.77 electrons, and dxy + dx²−y² − (dxz + dyz)/2 − dz² is −0.06, with z along the axis of Vzz; Cr2's d orbitals hold 4.78 electrons, and dxy + dx²−y² − (dxz + dyz)/2 − dz² is +0.04, with z along the axis of Vzz. These counts move charge from anions to cations, so they compare only between sites with like neighbours, and to about 0.03 electron. A positive imbalance makes Vzz more positive, but uneven p orbitals, which aren't counted, often outweigh it.", "The remaining notes are on the crystal's structure and ground state.", "The crystal's relaxation began in space group R-3 with 10 atoms in the primitive cell, and didn't keep that symmetry.", "The gap depends on the magnetic order: on the k-points of the final runs in r²SCAN+rVV10, an order with opposed spins at +18.6 meV per Cr has a gap about 0.5 eV wider than the given order's."]}, "run_times": {"this_property": ["r²SCAN+rVV10 single point with electric field gradients (40 atoms, 48 k-points, spin-polarised): 2.7 min on 16 vCPUs (Intel Xeon).", "r²SCAN+rVV10 single point (40 atoms, 48 k-points, spin-polarised): 5.5 min on 16 vCPUs (Intel Xeon).", "Together these used 2.2 vCPU-hours."]}}